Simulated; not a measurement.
{"formula": "IrCuCdH6", "space_group": "C2", "property": "Bader charges", "method": {"name": "r²SCAN, with Bader's analysis of the density", "program": "our DFT code", "known_error": "In our tests on over 100 crystals, our DFT code's and VASP's mean charges of an element differed by 0.01 e in the median, and by about 0.3 e at most, in perchlorates, where our DFT code's match a calculation with all the electrons."}, "notes": ["Sites are numbered by element in the order of the structure's list, and are given only where an element's atoms differ by 0.05 e or more.", "A Bader charge is not an oxidation state: in a salt it's usually smaller, and in an alloy it also counts how the atoms share the space.", "Our own script averages the atoms' charges, and gives any maximum of the density on a bond between two like atoms of a non-metal or metalloid to those atoms.", "The values leave out spin–orbit coupling."], "structure": {"cell": {"a": 5.089, "b": 7.655, "c": 5.055, "beta": 112.4}, "sites": [["Ir", "2a", 0, 0, 0], ["Cu", "2a", 0, 0.3486, 0], ["Cd", "2b", 0, 0.8845, 0.5], ["H", "4c", 0.1461, 0.1579, 0.2451], ["H", "4c", 0.1954, 0.8375, 0.1976], ["H", "4c", 0.2035, 0.5387, 0.0583]], "relaxed_in": "r²SCAN", "starting_structure": "a calculated one from the Alexandria database"}, "values": {"mean_charges_e": {"Ir": 0.08, "Cu": 0.49, "Cd": 0.79, "H": -0.23}, "charges_of_unlike_sites_e": {"H1": -0.27, "H2": -0.21, "H3": -0.2}, "mean_basin_volumes_Å3": {"Ir": 18.0, "Cu": 13.2, "Cd": 20.6, "H": 6.5}}, "ground_state": {"method": "r²SCAN", "program": "our DFT code", "energy_above_hull_meV_per_atom": 35, "magnetic_order": "none"}, "notes_on_the_results": {"notes": ["The remaining notes are on the crystal's structure and ground state.", "At its size, the gap in r²SCAN is typically 20 to 40% too narrow, by our tests, and can be under half the real one."]}, "run_times": {"this_property": ["Our DFT code, r²SCAN single point with Bader charges (9 atoms, 448 k-points): 42 s on 4 vCPUs (Intel Xeon)."]}}